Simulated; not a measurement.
{"formula": "Na3Fe(PO4)2", "space_group": "C2/c", "property": "band gap", "method": {"name": "HSE06, without phonons or spin–orbit coupling", "program": "dft", "known_error": "In our tests on 44 magnetic insulators of 3d metals, HSE06 missed the measured gap, mostly an edge of absorption, by 0.7 eV on average, and was usually too wide."}, "notes": ["Whether the gap is direct is judged in the zone of the magnetic cell, which is twice as large as the crystal's primitive cell and folds its bands.", "Excitations within a partly filled d shell can absorb light far below this gap.", "The remaining notes are on the crystal's structure and ground state.", "r²SCAN+U can choose the wrong magnetic order, or give one to a crystal that really has none."], "structure": {"cell": {"a": 9.087, "b": 5.032, "c": 13.806, "beta": 91.54}, "sites": [["Na", "4e", 0, 0.0514, 0.25], ["Na", "8f", 0.1694, 0.4554, 0.633], ["Fe", "4a", 0, 0, 0], ["P", "8f", 0.1692, 0.4782, 0.8865], ["O", "8f", 0.0759, 0.2185, 0.8839], ["O", "8f", 0.1105, 0.3298, 0.4634], ["O", "8f", 0.1669, 0.3851, 0.2888], ["O", "8f", 0.1698, 0.1029, 0.0858]], "relaxed_in": "r²SCAN+U (U = 2.5 eV on Fe)", "starting_structure": "a calculated one from the Materials Project"}, "values": {"band_gap_eV": 3.84, "gap_type": "direct", "least_direct_gap_eV": 3.84, "sizes_of_the_largest_moments_within_atomic_spheres_μB": {"Fe": 4.1}}, "ground_state": {"method": "r²SCAN+U", "program": "dft", "energy_above_hull_meV_per_atom": 0, "band_gap_eV": 2.72, "magnetic_order": "antiferromagnetic"}, "run_times": {"this_property": ["HSE06 single point with band energies (56 atoms, 18 k-points, bands at 7 k-points, spin-polarised): 2.1 min on 32 vCPUs (AMD EPYC)."]}}